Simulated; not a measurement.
{"formula": "Li2PdGa", "space_group": "F-43m", "property": "electron–phonon coupling and superconductivity", "method": {"name": "Harmonic phonons and their coupling to the electrons by linear response in r²SCAN, without spin–orbit coupling, and then the isotropic Eliashberg equations, with an assumed μ* of 0.13, the conventional value (arXiv:cond-mat/9604124), which we take at the phonons' root mean square energy", "program": "dft", "known_error": "In our tests on 39 superconductors it gave 0.3 to 5.5 times the measured transition temperature, and typically 1.3 times, on 20 its λ was typically 1.5 times the value inferred from experiment, and a few metals that hardly superconduct, or don't, got transitions of up to 12 K."}, "notes": ["The mesh of phonons stands for a supercell 13 Å wide. The electrons' smearing of 0.4 eV, with which the phonons were calculated, can hide a weak charge-density wave. For the sums over the Fermi surface, the phonons and their coupling were interpolated onto a much denser mesh.", "Our own script gets the gap at 0 K, which is Δ and not 2Δ, from the isotropic transition by Mitrović's fit, the coherence length from that gap, and the penetration depth from λ and the plasma energy, as means over directions for a crystal without defects."], "caution": "Some of these results are doubtful; see the notes after them.", "values": {"electron_phonon_coupling_lambda": 0.44, "lambda_by_the_element_that_moves": {"Li": 0.09, "Pd": 0.19, "Ga": 0.15}, "three_lowest_branches_share_of_lambda_percent": 52, "most_strongly_coupled_share_of_the_zone_that_gives_half_of_lambda_percent": 46, "superconducting_temperature_K": 0.46, "superconducting_temperature_at_other_mu_star_K": {"0.10": 0.93, "0.16": 0.19}, "superconducting_temperature_anisotropic_K": 0.49, "superconducting_temperature_by_mcmillans_formula_K": 0.56, "superconducting_temperature_by_allen_and_dynes_formula_K": 0.57, "superconducting_gap_meV": 0.07, "london_penetration_depth_nm": 31, "coherence_length_nm": 2000, "sommerfeld_coefficient_with_phonon_enhancement_mJ_per_K2_per_mol_of_formula_units": 4.6, "states_of_both_spins_at_fermi_level_per_eV_per_atom": 0.34, "plasma_energy_eV": 7.6, "root_mean_square_fermi_speed_1e6_m_per_s": 0.94, "coupling_weighted_logarithmic_mean_phonon_energy_meV": 14, "coupling_weighted_root_mean_square_phonon_energy_meV": 22, "lambda_times_mean_square_phonon_energy_meV2": 220, "phonon_energy_below_which_half_of_lambda_lies_meV": 13, "highest_phonon_energy_meV": 54}, "structure": {"cell": {"a": 6.045}, "sites": [["Li", "4a", 0, 0, 0], ["Li", "4c", 0.25, 0.25, 0.25], ["Pd", "4b", 0.5, 0.5, 0.5], ["Ga", "4d", 0.75, 0.75, 0.75]], "relaxed_in": "r²SCAN", "starting_structure": "a calculated one from the Materials Project"}, "ground_state": {"method": "r²SCAN", "program": "dft", "energy_above_hull_meV_per_atom": 0, "magnetic_order": "none"}, "notes_on_the_results": {"notes": ["The anisotropic transition temperature is from equations that let the gap vary over the Fermi surface, and follow the density of states away from the Fermi level. At a quarter of that temperature, the middle 90% of the states at the Fermi level have gaps of 0.062 to 0.085 meV, a spread of 30% of their mean. With a transition under 1 K, that spread is unsure, and isn't among the values.", "With an eighth of the points on the mesh for the Fermi surface, λ comes out within 1%, and the transition within 0.1 K. The full mesh's density of states is within 3% of the converged one. The phonons' own mesh wasn't refined. The phonons were calculated directly at none of the wavevectors that would double the primitive cell, so an instability there could be missed."]}, "run_times": {"this_property": ["r²SCAN single point (4 atoms, 6×6×6 k-mesh): 3 s on 4 vCPUs (AMD EPYC).", "r²SCAN relaxation, 2 runs (4 atoms, 4 steps): 7 s (9×9×9 k-mesh) and 12 s (16×16×16 k-mesh) on 4 vCPUs (AMD EPYC).", "r²SCAN DFPT electron–phonon coupling with its ground state, Boltzmann resistivity and Eliashberg equations (4 atoms, 9×9×9 k-mesh, 3×3×3 q-mesh, 24×24×24 fine k- and q-mesh): 5.2 min on 16 vCPUs (AMD EPYC).", "Together these used 85 vCPU-minutes."]}}